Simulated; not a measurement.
{"formula": "C4H5CdN3O6", "space_group": "P2_1/c", "property": "one free layer's structure and bands, and the energy to peel it off the crystal", "method": {"name": "r²SCAN+rVV10, with HSE06 for the gap that is marked so", "program": "dft", "known_error": "In our tests its exfoliation energies lay within the wide scatter of measurements for three crystals and 35% under the one measurement for a fourth, the gaps of 11 monolayers were on average a fifth narrower than tunnelling spectra give on a substrate (which itself narrows them), and the ionisation energies of three dichalcogenides were within 0.15 eV of the usual values on a substrate, so that with the narrow gaps their affinities came out 0.4 to 0.6 eV too large, while wide-gap BN's ionisation energy was 1.5 eV too small. Those tests were all without HSE06."}, "notes": ["Energies are for each Å² that the layer has in the crystal.", "The layers touch through hydrogen atoms and may be held by hydrogen bonds, which hold none of the crystals in our tests.", "X lies along the layer's a, and Y along its b.", "The layer's values leave out spin–orbit coupling.", "The shortest contact between the crystal's layers is O–H.", "The layer was relaxed with about 14 Å of vacuum between its images, keeping its symmetry, and wasn't tested for distortions or unstable vibrations.", "The space group and the ground state are the bulk crystal's, as are the sizes of the errors in the later notes, though their warnings about the method hold for the layer too.", "The remaining notes are on the crystal's structure and ground state.", "The gap in r²SCAN+rVV10 is typically 20 to 30% too narrow, by our tests."], "caution": "Some of these results are doubtful; see the notes after them.", "values": {"exfoliation_energy_meV_per_Å2": null, "exfoliation_energy_without_relaxing_the_layer_meV_per_Å2": 61.4, "layer_band_gap_eV": null, "layer_spacing_in_the_crystal_Å": 7.38, "shortest_contact_between_layers_Å": 1.64}, "structure": {"free_layer": {"layer_group_in_its_standard_setting": "p2_1/b11", "cell": {"a": 11.651, "b": 10.145, "gamma": 90.0}, "columns": ["element", "x", "y", "height_Å"], "atoms": [["Cd", 0.6093, 0.8173, -0.705], ["Cd", 0.8907, 0.3173, -0.705], ["Cd", 0.1093, 0.6827, 0.705], ["Cd", 0.3907, 0.1827, 0.705], ["C", 0.1126, 0.1122, -1.698], ["C", 0.3874, 0.6122, -1.698], ["C", 0.214, 0.2031, -1.675], ["C", 0.286, 0.7031, -1.675], ["C", 0.5531, 0.5284, -1.556], ["C", 0.9469, 0.0284, -1.556], ["C", 0.6788, 0.5191, -1.28], ["C", 0.8212, 0.0191, -1.28], ["C", 0.1788, 0.9809, 1.28], ["C", 0.3212, 0.4809, 1.28], ["C", 0.0531, 0.9717, 1.556], ["C", 0.4469, 0.4716, 1.556], ["C", 0.7139, 0.2969, 1.675], ["C", 0.7861, 0.7969, 1.675], ["C", 0.6126, 0.3878, 1.698], ["C", 0.8874, 0.8878, 1.698], ["O", 0.511, 0.9419, -2.149], ["O", 0.989, 0.4419, -2.149], ["O", 0.1961, 0.3212, -1.972], ["O", 0.3039, 0.8212, -1.972], ["O", 0.7235, 0.4079, -1.39], ["O", 0.7765, 0.9079, -1.39], ["O", 0.1921, 0.6518, -1.347], ["O", 0.3079, 0.1518, -1.347], ["O", 0.7259, 0.6256, -0.922], ["O", 0.7741, 0.1256, -0.922], ["O", 0.5438, 0.1712, -0.888], ["O", 0.9562, 0.6712, -0.888], ["O", 0.0438, 0.3288, 0.888], ["O", 0.4562, 0.8288, 0.888], ["O", 0.2259, 0.8744, 0.922], ["O", 0.2741, 0.3744, 0.922], ["O", 0.6921, 0.8482, 1.347], ["O", 0.8079, 0.3482, 1.347], ["O", 0.2235, 0.0921, 1.39], ["O", 0.2765, 0.5921, 1.39], ["O", 0.6961, 0.1788, 1.972], ["O", 0.8039, 0.6788, 1.972], ["O", 0.011, 0.5581, 2.149], ["O", 0.489, 0.0581, 2.149], ["N", 0.1206, 0.9806, -1.795], ["N", 0.3794, 0.4806, -1.795], ["N", 0.0163, 0.9259, -1.717], ["N", 0.4837, 0.4259, -1.717], ["N", 0.0027, 0.1449, -1.551], ["N", 0.4973, 0.6449, -1.551], ["N", 0.5027, 0.3551, 1.551], ["N", 0.9973, 0.8551, 1.551], ["N", 0.5163, 0.5741, 1.717], ["N", 0.9838, 0.0741, 1.717], ["N", 0.6206, 0.5194, 1.795], ["N", 0.8794, 0.0194, 1.795], ["H", 0.0673, 0.4064, -2.162], ["H", 0.4327, 0.9064, -2.162], ["H", 0.1943, 0.9203, -1.873], ["H", 0.3057, 0.4203, -1.873], ["H", 0.5071, 0.0337, -1.843], ["H", 0.9929, 0.5337, -1.843], ["H", 0.5322, 0.2549, -1.363], ["H", 0.9678, 0.7549, -1.363], ["H", 0.6273, 0.159, -0.792], ["H", 0.8727, 0.659, -0.792], ["H", 0.1273, 0.341, 0.792], ["H", 0.3727, 0.841, 0.792], ["H", 0.0322, 0.2451, 1.363], ["H", 0.4678, 0.7451, 1.363], ["H", 0.0071, 0.4663, 1.843], ["H", 0.4929, 0.9663, 1.843], ["H", 0.6943, 0.5797, 1.873], ["H", 0.8057, 0.0797, 1.873], ["H", 0.5673, 0.0936, 2.162], ["H", 0.9327, 0.5936, 2.162]], "relaxed_in": "r²SCAN+rVV10"}, "bulk_crystal": {"cell": {"a": 7.395, "b": 9.946, "c": 10.518, "beta": 93.24}, "sites": [["Cd", "4e", 0.198, 0.0918, 0.321], ["C", "4e", 0.114, 0.1812, 0.0343], ["C", "4e", 0.2126, 0.0502, 0.0302], ["C", "4e", 0.3607, 0.6203, 0.5964], ["C", "4e", 0.4648, 0.7217, 0.6757], ["O", "4e", 0.0697, 0.2376, 0.9313], ["O", "4e", 0.0781, 0.0175, 0.6865], ["O", "4e", 0.0842, 0.2219, 0.1451], ["O", "4e", 0.2505, 0.5573, 0.9803], ["O", "4e", 0.4734, 0.7061, 0.7927], ["O", "4e", 0.4627, 0.1873, 0.389], ["N", "4e", 0.2534, 0.5141, 0.425], ["N", "4e", 0.2766, 0.5123, 0.6374], ["N", "4e", 0.3467, 0.6215, 0.4687], ["H", "4e", 0.065, 0.1158, 0.6702], ["H", "4e", 0.1469, 0.4908, 0.2691], ["H", "4e", 0.1942, 0.5357, 0.0605], ["H", "4e", 0.3714, 0.5902, 1.0042], ["H", "4e", 0.3987, 0.6902, 0.4057]], "relaxed_in": "r²SCAN+rVV10", "starting_structure": "a measured one from the Crystallography Open Database"}}, "ground_state": {"method": "r²SCAN+rVV10", "program": "dft", "energy_above_hull_meV_per_atom": 127, "magnetic_order": "none"}, "notes_on_the_results": {"notes": ["As the free layer relaxes it breaks or forms bonds (Cd–O goes from 4.49 to 2.39 Å), so it's no longer the crystal's layer. The state of the free layer is in doubt, since its cell was still changing at our limit on its steps. So the relaxed layer's figures are unreliable, and none is given as a value. Its structure is given as its runs left it.", "The layer changes its shape when it's freed, with atoms moving by up to 3.3 Å.", "The layer's gap comes out indirect, with its valence top at a point 0.7 of the way from Γ to Y and its conduction bottom at Γ, but by under 0.1 eV, too little for the method to settle.", "In HSE06, by the DFT code, at the same positions and without spin–orbit coupling, the layer's gap is 5.59 eV, direct or nearly so. The crystal's gap in HSE06 is 5.25 eV."]}, "run_times": {"this_property": ["r²SCAN+rVV10 single point, 12 runs (76 atoms): from 32 s to 1.8 min (both of those: 36 k-points) on 4 vCPUs, summing to 13 min.", "r²SCAN+rVV10 single point, 2 runs (76 atoms, 36 k-points): 4 s each on one H100 GPU.", "r²SCAN+rVV10 single point (76 atoms, 6 k-points, cell with vacuum): 22 s on 16 vCPUs (AMD EPYC).", "r²SCAN+rVV10 relaxation in a fixed cell, 6 runs (76 atoms): from 34 s (9 k-points, cell with vacuum, 9 steps) to 2.4 min (9 k-points, cell with vacuum, 25 steps) on 16 vCPUs (AMD EPYC), summing to 8.0 min.", "r²SCAN+rVV10 relaxation in a fixed cell, 7 runs (76 atoms, 9 k-points, cell with vacuum): from 6 s (10 steps) to 16 s (26 steps) on one H100 GPU, summing to 61 s.", "r²SCAN+rVV10 single point with band energies, 2 runs (76 atoms, 6 k-points, cell with vacuum): 46 s (bands at 22 k-points) and 58 s (bands at 35 k-points) on 16 vCPUs (AMD EPYC).", "HSE06 single point with band energies, 2 runs (76 atoms): 98 s (12 k-points, bands at 3 k-points) and 5.5 min (4 k-points, bands at 2 k-points, cell with vacuum) on 32 vCPUs (Intel Xeon).", "Together these used 7.4 vCPU-hours and 68 s of an H100."]}}